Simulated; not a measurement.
{"property": "adsorption energy", "adsorbate": "SiMe(OMe)3", "adsorbate_name": "trimethoxy(methyl)silane", "adsorbate_formula": "C4H12O3Si", "surface": "α-cristobalite SiO₂(101) with 4.9 single silanols per nm²", "series": ["Adsorption of the methoxysilanes on α-cristobalite SiO₂(101) with 4.9 single silanols per nm², changing the number of methoxy groups", "Adsorption of SiMe(OMe)3 on the metals, nitrides and oxides that meet in selective deposition, changing the surface"], "definition": "The energy of the slab with one adsorbate, less those of the relaxed clean slab and the free adsorbate, so that a negative one means binding. It has no zero-point, thermal or spin–orbit term.", "method": "Plane-wave PAW DFT, with a dipole correction and Gaussian smearing of 0.01 eV, extrapolated to none. r²SCAN+rVV10 relaxed the slabs at a cutoff of 570 eV with the Γ point. rev-vdW-DF2, RPBE-D3, HSE06-D3 and ωB97M-V are self-consistent single points on those structures, at 510 eV (570 for ωB97M-V). D3 is the dftd3 library's, with zero damping for RPBE and Becke–Johnson damping for HSE06. The free adsorbate is in a box, at Γ, relaxed from a conformer that the learned potential OrbMol chose. The DFT code's cutoffs are the middle of a smooth edge, and its single points have its search for lower electronic states. The slab's runs have no spin, and that with the adsorbate was tested for a magnetic state.", "slab": "The slab was cut from the bulk crystal, with two sheets of tetrahedra. Its lowest layers are held at the bulk's places, and their cut bonds are capped with H. Its top was annealed with the learned potential PET-MAD-S 1.6, and r²SCAN+rVV10 then chose among several forms. Its cell has 64 O, 32 Si and 16 H, and one adsorbate on one side, which is 0.61 per nm².", "search": "The learned potential PET-MAD with D3 and another learned potential proposed poses from 240 starts and 48 further moves. DFT took a few steps in 10 trials, and went on to relax 4. The search was for the whole molecule, and didn't look for its reactions, whose products may lie much lower. Starts were put in contact, so a barrier may lie between the gas and a structure here.", "known_errors": "Against 14 measured energies of small molecules on hydroxylated silica, r²SCAN+rVV10 failed our check. It missed them by 0.51 eV on average (95% of their mean), mostly binding too strongly, and changes between like cases by 0.30 eV (326%). The other methods' errors in the energies were 83% in rev-vdW-DF2, 78% in RPBE-D3, 101% in HSE06-D3 and 93% in ωB97M-V. All but one of those cases set a powder against the best site of a small patch of glass, which has deep hollows and strained Si. They leave out additions across a Si–O bond, by a rule made after the first results. On quartz, the one crystal, r²SCAN+rVV10's error was 5%. None of those adsorbates had Si. In 76 adsorptions of molecules on silicon and, less often, its oxide and nitride, mostly weak ones, the mean differences from our values corrected to CCSD(T) were 8% (0.05 eV) for r²SCAN+rVV10, 10% for rev-vdW-DF2, 12% for ωB97M-V, 15% for RPBE-D3 and 17% for HSE06-D3. In 70 random cases, two searches that were at least as thorough as this one differed by over 0.05 eV in five (by up to 1.2 eV, or about 50%), and in a sixth only one of them found a minimum with the molecule whole. So a lower structure is missed in a few per cent or more. In 25 cases, 1.3 to 2 times the area moved the energy by 0.02 eV on average (1%), and 0.19 at most. In 27 cases on nine crystalline faces, a slab half as thick again moved it by 0.01 eV on average (1%) and 0.08 at most, but on rutile TiO₂(110) the thickness moved it by up to 0.3 eV (12%).", "adsorption_energy_eV": {"r²SCAN+rVV10": -1.1, "rev-vdW-DF2": -0.99, "RPBE-D3": -0.94, "HSE06-D3": -1.12, "ωB97M-V": -1.1}, "agreement": "The 5 functionals agree on the sign. They span 0.18 eV, or 16% of r²SCAN+rVV10's value.", "log10_of_the_desorption_rate_per_s": {"about": "Only an estimate, which takes the binding energy for the barrier. Its prefactor of 1e16 per second is assumed, and could be off by two or three powers of ten. Each 0.1 eV of error in the energy is about another, and r²SCAN+rVV10 mostly binds too strongly, so the true rate is probably higher, and may lie outside the range. A reaction may come first.", "150 °C": {"r²SCAN+rVV10": 3, "range_over_the_functionals": [3, 5]}, "300 °C": {"r²SCAN+rVV10": 6, "range_over_the_functionals": [6, 8]}}, "in_r²SCAN+rVV10": {"geometry": {"about": "A bond here is a distance within 0.4 Å of the sum of two covalent radii, or 0.3 Å with H.", "binding": "No atom of it is within bonding distance of the surface. It accepts 3 hydrogen bonds.", "hydrogen_bonds_ang": [{"surface O–H···O": 1.72}, {"surface O–H···O": 1.76}, {"surface O–H···O": 2.17}], "height_of_its_lowest_O_over_the_outermost_O_ang": 1.11, "its_most_changed_bonds_free_and_adsorbed_ang": {"C–O": [[1.418, 1.434], [1.418, 1.434], [1.421, 1.436]], "Si–O": [[1.629, 1.643], [1.641, 1.63], [1.629, 1.636]]}, "largest_move_in_the_slab_but_for_H_ang": {"O": 0.37}, "shortest_distance_to_its_periodic_images_ang": 6.57}, "parts_of_the_energy_eV": {"straining_the_slab": 0.32, "straining_the_adsorbate": 0.21, "joining_the_two_in_those_shapes": -1.63}, "rVV10's_term_within_the_whole_eV": -0.39, "bader_charges_e": {"net_on_the_adsorbate's_atoms": 0.07, "at_its_closest_bonds_before_and_after": {"surface H (which had bonds to 1 O)": [0.62, 0.65], "adsorbate O (which had bonds to 1 C and 1 Si)": [-1.42, -1.42]}}, "dipole_of_the_free_adsorbate_debye": 1.18, "shift_of_the_vacuum_level_on_adsorption_eV": -0.85, "other_relaxed_structures": [{"binding": "No atom of it is within bonding distance of the surface. It accepts 2 hydrogen bonds.", "energy_from_the_same_zero_eV": -1.06}], "structure": {"about": "In Å, from the slab's nearest atom, with z along the outward normal.", "cell_ang": [[12.857, 0.0, 0.0], [-2.052, 12.692, 0.0], [0.0, 0.0, 29.0]], "adsorbate": ["Si -2.09 0.83 1.76", "C -2.47 0.24 3.47", "H -2.81 1.07 4.09", "H -3.25 -0.52 3.45", "H -1.59 -0.21 3.95", "C -1.68 -1.80 1.00", "O -1.42 -0.40 0.89", "H -2.73 -2.02 0.77", "H -1.43 -2.16 2.00", "H -1.05 -2.31 0.27", "C -4.68 0.79 0.92", "O -3.41 1.46 1.04", "H -5.35 1.13 1.71", "H -4.56 -0.30 0.99", "H -5.11 1.02 -0.05", "C 0.25 2.02 2.30", "O -1.03 2.07 1.66", "H 0.64 3.03 2.35", "H 0.94 1.40 1.72", "H 0.16 1.62 3.32"], "nearest_atoms_of_the_slab": ["H 0.00 0.00 0.00", "H -3.17 2.91 0.07", "H -0.26 3.31 0.07", "O -4.98 -2.68 -0.26", "O 0.51 3.85 -0.15", "O 0.74 0.18 -0.62", "O -3.03 3.51 -0.69", "O -3.50 -0.97 -1.64", "O -4.70 2.36 -2.49", "O -7.16 2.23 -1.61", "O 0.21 -4.13 -1.63", "H -4.93 -3.65 -0.25", "O -0.99 -0.81 -2.43", "O -6.09 -1.12 -2.06", "H 3.37 0.25 -0.01", "Si -4.76 -1.98 -1.72", "O -2.37 -4.27 -2.08", "Si -3.17 2.77 -2.13", "O -2.34 1.38 -2.15", "Si -6.17 3.01 -2.62", "Si 0.55 -0.43 -2.10", "Si -1.05 -5.14 -1.72", "O 1.38 -1.80 -2.24", "O -8.63 0.64 -0.19", "O -1.39 -5.85 -0.29", "Si -2.46 -0.17 -2.60", "Si -8.46 1.27 -1.67", "Si 1.25 -3.37 -2.61"]}}, "orbital_levels_from_the_vacuum_eV": {"about": "A thin slab's edges differ from a thick crystal's, and may be those of either face. An empty level within 1.2 eV of the vacuum is left out.", "r²SCAN+rVV10": {"clean_slab_over_the_whole_zone": {"highest_filled": -8.31, "lowest_empty": -1.59}, "free_adsorbate": {"highest_filled": -6.82}, "with_the_adsorbate_on_the_mesh": {"highest_filled": -7.13, "shares_of_those_on_the_adsorbate": [0.94]}}, "HSE06": {"clean_slab_over_the_whole_zone": {"highest_filled": -9.17, "lowest_empty": -1.4}, "free_adsorbate": {"highest_filled": -7.67}, "with_the_adsorbate_on_the_mesh": {"highest_filled": -7.99, "shares_of_those_on_the_adsorbate": [0.95]}}}, "runs_below": "They are those on the slab with its adsorbate, and any that ran out of memory. The references' had like inputs, and are left out with their warnings. The first steps were stopped after six on purpose, which the DFT code can call a failure.", "run_times": ["relaxations with a learned potential, and not DFT (132 atoms): 39 s on one shared H100.", "search for poses with the learned potential PET-MAD-S 1.6.0 and D3 (132 atoms): 1,422 s on 16 vCPUs (Intel Xeon).", "r²SCAN+rVV10 first steps from several poses in the DFT code, 3 runs (132 atoms): 193 to 418 s each on 8 vCPUs (AMD EPYC).", "r²SCAN+rVV10 relaxation, 4 runs (132 atoms): 136 to 350 s each on 8 vCPUs (AMD EPYC).", "r²SCAN+rVV10 single point, 2 runs (132 atoms): 178 to 246 s each on 8 vCPUs (AMD EPYC).", "rev-vdW-DF2 and RPBE single points (132 atoms): 56 s on 8 vCPUs (AMD EPYC).", "HSE06 single point (132 atoms): 14 s on one H200.", "ωB97M-V single point (132 atoms): 24 s on one H200."]}